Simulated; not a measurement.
{"title": "SiCl₂(g) → SiCl₂*, at two neighbouring top atoms (bare C and bare C) on otherwise H-covered 4H-SiC(000-1)", "sort": "addition to dangling bonds", "process": "epitaxy on 4H-SiC from the vapour, or its doping, pretreatment or contamination", "equation": "SiCl₂(g) → SiCl₂*", "surface": "H-covered 4H-SiC(000-1): the face that ends in C. Each dangling bond bears H, except at the reacting site. The site is two neighbouring top atoms (C and C), which are bare. What it costs to uncover a site isn't counted. In the equation, * marks a group on the surface.", "molecules": ["dichlorosilylene"], "series": [{"series": "addition to dangling bonds, as the reaction changes (crystal: 4H-SiC; face: (000-1); cover of the other sites: H; at two neighbouring top atoms (bare C and bare C))", "what_changes": "the reaction", "here": "SiCl₂(g) → SiCl₂*"}, {"series": "addition to dangling bonds, as the face changes (reaction: SiCl₂(g) → SiCl₂*; crystal: 4H-SiC; cover of the other sites: H)", "what_changes": "the face", "here": "(000-1), at two neighbouring top atoms (bare C and bare C)"}], "method": {"slab": "The slab has 8 atomic layers, and was built at the bulk's r²SCAN+rVV10 lattice constants. Its lowest two layers are held, as is the underside's ending of H. The top's reconstruction and cover were chosen, and weren't tested against others. For this record DFT relaxed all but the 36 held atoms of the slab's 118 (Si₄₈C₄₈H₂₂), in a periodic cell of 10.65 by 10.65 Å at 120° (0.98 nm²) that is 27.5 Å high.", "dft": "Plane-wave PAW DFT in our DFT code, with a cutoff of 510 eV (around which the plane waves fade out), a 2×2 mesh of k-points shifted from Γ by 0.5 and 0.5 of a step, Gaussian smearing of 0.02 eV and a dipole correction. Each gas is one molecule in a box, at the same cutoff. Structures were converged on r²SCAN+rVV10's own forces, to 0.03 eV/Å unless a doubt says otherwise, by our optimiser, in which a learned potential only chooses the next point. Each energy is then a single point with a search for lower electronic states, magnetic ones included. The values in HSE06-D3(BJ), rev-vdW-DF2, RPBE and ωB97M-V are such single points on r²SCAN+rVV10's structures, and not those methods' own minima or saddles. RPBE has no dispersion term, so can put a state that dispersion binds, as it does a large adsorbed molecule, far too high.", "search": "Paths were searched with the potential PET-MAD (PET-MAD-S 1.6, learned from r²SCAN without spin), with D3(BJ) added. From 1 choice of reacting atoms it relaxed 80 poses with the bonds half made, tried to climb from 1 of them to saddles, and drove the bonds from 10 other starts, and found 10 paths, repeats included. One of the lowest paths was then tried in DFT. A lower path, or another reaction altogether, may exist. Any barrier between the gas and the path's start wasn't searched for in DFT.", "zero_point_terms": "They are harmonic, from the vibrations of 10 atoms at and around the reacting bonds, with all the others held. Each is for r²SCAN+rVV10's own states, and needn't suit a method whose value is between others.", "warnings": "The optimiser's points go through the program's interface for dynamics, which can warn of a trajectory's energy whenever the search jumps to an unrelated structure. A real change of electronic state at a given structure shows against its single point, and is then listed as a doubt."}, "known_errors": ["This sort of step missed our check against measurements. Against the measured activation energy of acetylene's sticking on Si(001), with zero-point terms added and the lowest of our mechanisms, r²SCAN+rVV10 was 0.50 eV too low (311% of its size). On the same structures the error was 0.48 eV (302%) in HSE06-D3(BJ), 0.41 eV (255%) in rev-vdW-DF2, 0.01 eV (6%) in RPBE. An apparent activation energy of sticking is only a rough measure of the saddle's energy from the gas.", "In 94 random steps of this kind, a second search with two to four times the tries found a path more than 0.1 eV lower, or one with no barrier, in 6, where barriers averaged 1.0 eV. Six slower ones hadn't ended, and neither search can find a mechanism that wasn't among its routes.", "On our structures, mostly of non-metals, VASP's single points repeated 133 of r²SCAN+rVV10's barriers to 0.008 eV on average (1% of their mean size), and 159 reaction energies to 0.012 eV (1%). A finer k-mesh moved such values by under 0.01 eV on average (under 1%), and by 0.17 eV at most.", "Energies are electronic ones, extrapolated to no smearing, with no zero-point, thermal or entropy terms and no spin–orbit coupling. They hold for this slab and coverage, and the slab's size wasn't varied for this case."], "doubts": ["Some of these results are doubtful; see the notes after them."], "reacting_bonds": {"site_and_mechanism": "the Si atom bridges the two sites", "bonds_to_form": ["Si119–C6", "Si119–C1"]}, "outcome": "No barrier was found along this path. DFT followed it downhill to the reacted state. It starts 0.42 eV below the reactants apart, with the gas's nearest atom 3.1 Å from one of the surface's.", "values": [{"quantity": "barrier from the path's start to its end", "definition": "No saddle was found, in r²SCAN+rVV10. The other methods didn't test that.", "eV": {"r²SCAN+rVV10": 0.0}}, {"quantity": "reaction energy", "definition": "The energy of the path's end less that of the reactants apart. It's negative where the step releases energy. The product is the minimum in which this path ends, and may not be the lowest.", "eV": {"r²SCAN+rVV10": -4.05, "HSE06-D3(BJ)": -4.46, "rev-vdW-DF2": -3.92, "RPBE": -3.1, "ωB97M-V": -4.32}, "agreement": "The slab's 4 methods with dispersion agree on the sign, and span 0.54 eV, or 13% of r²SCAN+rVV10's value. RPBE, without dispersion, has the same sign as r²SCAN+rVV10.", "zero_point_term_to_add_eV": {"r²SCAN+rVV10": 0.07}}], "states": {"about": "All of these are r²SCAN+rVV10's, unless a key names another method. An atom's number is its place in the cell, and a bonded neighbour is any atom within about 1.3 times the sum of the covalent radii, which at a saddle can be a mere contact. Energies count from the surface before the step, with any arriving gas far away. Atoms' moments are Hirshfeld's. A slab's gap and edges are those of the whole thin slab at its k-points, surface states and underside included, so they aren't the material's own. Those points omit Γ, so they can overstate even the slab's gap, and serve only to compare states. Where a molecule has no bound empty level, its LUMO is a state of its box. The dipole is the whole cell's, and is positive where its positive end is on top.", "in_order": [{"state": "the surface before the step", "is": "a minimum", "bonded_neighbours_Å": {"C1": "Si16 1.84, Si23 1.84, Si13 1.84", "C6": "Si16 1.84, Si20 1.84, Si17 1.84"}, "bader_charges_e": {"C1": -2.32, "C6": -2.32}, "moments_muB": {"cell": 2.0, "C1": 0.59, "C6": 0.59, "Si16": 0.11}, "gap_eV": {"r²SCAN+rVV10": 1.25, "HSE06-D3(BJ)": 1.88}, "band_edges_from_the_vacuum_eV": {"r²SCAN+rVV10": {"highest_filled": -4.38, "lowest_empty": -3.13}, "HSE06-D3(BJ)": {"highest_filled": -4.73, "lowest_empty": -2.85}}, "dipole_e_Å": 1.0}, {"state": "the arriving gas", "is": "a molecule of SiCl₂", "bonded_neighbours_Å": {"Si119": "Cl120 2.08, Cl121 2.08"}, "bader_charges_e": {"Si119": 1.51}, "homo_lumo_gap_eV": {"r²SCAN+rVV10": 3.3, "HSE06-D3(BJ)": 4.12}}, {"state": "the path's start", "is": "no minimum, but the point from which DFT's free relaxation began, as the potential's search placed it", "energy_eV": -0.42, "lengths_Å": {"Si119–C6": 3.48, "Si119–C1": 3.74}}, {"state": "the path's end", "is": "a minimum", "energy_eV": -4.05, "lengths_Å": {"Si119–C6": 1.93, "Si119–C1": 1.93}, "bonded_neighbours_Å": {"C1": "Si16 1.90, Si13 1.91, Si119 1.93, Si23 1.94", "C6": "Si16 1.90, Si17 1.91, Si119 1.93, Si20 1.94", "Si119": "C6 1.93, C1 1.93, Cl121 2.09, Cl120 2.10, Si16 2.43"}, "bader_charges_e": {"C1": -2.82, "C6": -2.82, "Si119": 2.83, "sum over the atoms from the gas": 1.28}, "gap_eV": {"r²SCAN+rVV10": 3.21, "HSE06-D3(BJ)": 3.79}, "dipole_e_Å": 0.58, "other_bonds_since_the_reactants": "Si16–Si119 formed"}]}, "structures": {"about": "Positions in Å of the reacting groups and the atoms that hold them, with the vacuum along +z. The slab is periodic in its plane, so two bonded atoms may be printed a cell apart. The minima and saddles are r²SCAN+rVV10's.", "the path's start": "C1 3.55 -0.01 15.50; C6 3.55 3.07 15.52; Si13 1.76 -0.01 15.06; Si16 4.45 1.53 15.07; Si17 1.76 3.07 15.07; Si20 4.44 4.62 15.07; Si23 4.44 -1.56 15.06; Si119 3.47 1.82 18.76; Cl120 4.75 2.81 20.10; Cl121 1.63 2.10 19.71", "the path's end": "C1 3.55 0.15 15.76; C6 3.55 2.93 15.76; Si13 1.77 0.02 15.05; Si16 4.49 1.54 14.88; Si17 1.77 3.05 15.05; Si20 4.42 4.55 15.17; Si23 4.42 -1.48 15.17; Si119 3.49 1.54 17.09; Cl120 5.03 1.54 18.51; Cl121 1.98 1.54 18.54"}, "notes_on_the_results": {"doubts": ["The total spin changes between the reactants apart and the path's start. The crossing between the spin states wasn't calculated, and may lie higher or slow the step.", "The program warned of the electronic state or energy of the path's start (changed order)."]}, "run_times": ["relaxations with the learned potential PET-MAD and D3(BJ) (118 atoms): 44 s on 8 vCPUs (AMD EPYC).", "r²SCAN+rVV10 relaxation in our DFT code, with the learned potential PET-MAD choosing the steps, 5 runs (118 atoms): 51 to 126 s each on 16 vCPUs (AMD EPYC).", "r²SCAN+rVV10 single point in our DFT code, with a search for lower electronic states, 7 runs (118 to 121 atoms): 84 to 179 s each on 16 vCPUs (AMD EPYC).", "search for the step's paths with the learned potential PET-MAD and D3(BJ) (121 atoms): 188 s on 16 vCPUs (AMD EPYC).", "r²SCAN+rVV10 relaxation of a molecule in our DFT code, with the learned potential PET-MAD choosing the steps (3 atoms): 15 s on 8 vCPUs (AMD EPYC).", "r²SCAN+rVV10 single point of a molecule in our DFT code, with a search for lower electronic states (3 atoms): 24 s on 8 vCPUs (AMD EPYC).", "r²SCAN+rVV10 search for saddles and their ends in our DFT code, with the learned potential PET-MAD choosing the steps (121 atoms): 2,300 s on 16 vCPUs (AMD EPYC).", "rev-vdW-DF2 single point of a molecule in our DFT code, with a search for lower electronic states (3 atoms): 11 s on 8 vCPUs (AMD EPYC).", "RPBE single point of a molecule in our DFT code, with a search for lower electronic states (3 atoms): 6 s on 8 vCPUs (AMD EPYC).", "HSE06-D3(BJ) single point of a molecule in our DFT code, with a search for lower electronic states (3 atoms): 16 s on 8 vCPUs (AMD EPYC).", "ωB97M-V single point of a molecule in our DFT code, with a search for lower electronic states (3 atoms): 31 s on 8 vCPUs (AMD EPYC).", "rev-vdW-DF2 single point in our DFT code, with a search for lower electronic states, 2 runs (118 to 121 atoms): 44 to 95 s each on 16 vCPUs (AMD EPYC).", "RPBE single point in our DFT code, with a search for lower electronic states, 2 runs (118 to 121 atoms): 43 to 70 s each on 16 vCPUs (AMD EPYC).", "HSE06-D3(BJ) single point in our DFT code, with a search for lower electronic states (118 atoms): 18 s on one H100.", "ωB97M-V single point in our DFT code, with a search for lower electronic states, 2 runs (118 to 121 atoms): 39 to 45 s each on one H200.", "HSE06-D3(BJ) single point in our DFT code, with a search for lower electronic states (121 atoms): 18 s on one H200.", "r²SCAN+rVV10 force constants by finite differences in our DFT code, 2 runs (118 to 121 atoms): 392 to 555 s each on 16 vCPUs (AMD EPYC).", "r²SCAN+rVV10 force constants by finite differences in our DFT code (3 atoms): 42 s on 8 vCPUs (AMD EPYC)."]}